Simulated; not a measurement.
{"formula": "SrLaO", "space_group": "C2/m", "property": "surface energy and work function", "of": {"face": "(2 0 -1)", "termination": "O, with SrLa at 0.58 Å beneath it as cut"}, "method": {"name": "r²SCAN+rVV10 on a slab", "program": "dft", "known_error": "In our r²SCAN tests on four faces of Fe and Ni, work functions were 0.25 to 1.0 eV too low, and Fe's mean surface energy matched measurement; other magnets' are untested."}, "notes": ["The slab was started in the crystal's magnetic order, and no other was tried at the face.", "The surface stress is rough: in our test on one face of a metal, it went from 0.8 to 1.9 N/m with the mesh and the thickness.", "The cut breaks 7.9 Sr–Sr (4.21 to 4.62 Å), 6.3 Sr–La (4.59 Å) and 3.2 La–O (2.36 Å) bonds per nm², for the two new faces together.", "The slab is bare and stoichiometric. A learned potential (PET-OMat) chose its cut and starting positions, from which r²SCAN+rVV10 relaxed it. A reconstruction may have been missed, and no other thickness was tried.", "The remaining notes are on the crystal's structure and ground state.", "Without a U, r²SCAN+rVV10 can turn an insulating oxide or halide with moments into a metal.", "r²SCAN+rVV10 can give a metal moments that are too large, or that the real one lacks, and can choose the wrong order."], "caution": "The crystal's structure or ground state is in some doubt; see the notes after the results.", "structure": {"cell": {"a": 26.379, "b": 4.157, "c": 8.178, "beta": 92.16}, "sites": [["Sr", "4i", 0.0631, 0, 0.35], ["Sr", "4i", 0.4285, 0, 0.1452], ["La", "4i", 0.2051, 0, 0.1171], ["La", "4i", 0.206, 0, 0.622], ["O", "4i", 0.2515, 0, 0.8754], ["O", "4i", 0.2497, 0, 0.3747]], "relaxed_in": "r²SCAN+rVV10", "starting_structure": "a calculated one from the Alexandria database", "slab": {"atoms": 24, "thickness_A": 14.1, "surface_cell": {"a": 4.16, "b": 15.4, "gamma": 82.2}}}, "values": {"surface_energy_J_per_m2": 0.55, "work_function_eV": 2.62, "tensile_surface_stress_averaged_over_directions_N_per_m": 0.4, "outer_atoms_move_out_from_slab_middle_A": {"O": -0.02}}, "ground_state": {"method": "r²SCAN+rVV10", "program": "dft", "energy_above_hull_meV_per_atom": 55, "magnetic_order": "ferrimagnetic", "kind_of_order_is_decided_in_this_method": false}, "notes_on_the_results": {"notes": ["Another cut of this face gives 0.52 J/m².", "The remaining notes are on the crystal's structure and ground state.", "The magnetic order is undecided, since a rougher run with opposed spins, which are slight within the atomic spheres, ended near or below parallel spins and wasn't followed up."]}, "run_times": {"this_property": ["The learned potential PET-OMat, first guess at the structure, which DFT may not use (12 atoms): 16 s on 4 vCPUs (AMD EPYC).", "The learned potential PET-OMat, screening and relaxations of candidate slabs, 3 runs (at most 96 atoms): from 82 s (1 face) to 8.2 min (13 faces) on 16 vCPUs (AMD EPYC), summing to 13 min.", "r²SCAN+rVV10 relaxation in a fixed cell, 7 runs (spin-polarised, cell with vacuum): from 49 s (12 atoms, 45 k-points, 4 steps) to 6.8 min (24 atoms, 27 k-points, 7 steps) on 16 vCPUs (AMD EPYC), summing to 28 min.", "r²SCAN+rVV10 single point, 9 runs (spin-polarised): from 71 s (12 atoms, 91 k-points, cell with vacuum) to 8.4 min (24 atoms, 52 k-points, cell with vacuum) on 16 vCPUs (AMD EPYC), summing to 48 min.", "Together these used 24 vCPU-hours.", "These runs were for 6 cuts of its faces together."]}}